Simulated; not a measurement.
{"molecule": "Sn(SiH3)3", "what": "The cross section and rate for the ionisation of tris(silyl)tin by electrons, with its polarisability, in the gas", "formula": "H9Si3Sn", "ligands": {"SiH3": "silyl"}, "about": "Each species is calculated as one molecule in vacuum, in its lowest form found. Molecules are chosen to fill series, and some have never been made.", "series": ["The ions of M(SiH3)3, in the gas", "The ions of SnX3, in the gas", "The ions of SnH₃₋ₙ(SiH3)ₙ, in the gas", "The ions of SnMe₃₋ₙ(SiH3)ₙ, in the gas", "The ions of Sn(SiH3)ₙ, in the gas"], "method": {"structure": "The lowest form found of the neutral, a doublet, from starts that the learned potential OrbMol-v2 proposed. It was relaxed in ωB97X-D3(BJ), in PySCF.", "cross_section": "The binary-encounter-Bethe (BEB) model of Kim and Rudd (Phys. Rev. A 50, 3954), a formula with no fitted constant, on the binding and kinetic energies of Hartree–Fock orbitals from PySCF 2.15.1. Those are in def2-TZVP. The level with the largest share (94%) of the orbital that ωB97X-D3(BJ)'s ion lacks is moved to ωB97M-V's vertical ionisation energy, as is any that lies above that, and the others keep Hartree–Fock's energies, which are often too deep. The rates depend strongly on those levels, so they're rougher than the peak. It's the total over all the ions that a collision gives, but leaves out excitation followed by autoionisation. Orbitals of like energies are listed together. Atoms beyond Ne have that basis uncontracted, and SBKJC core potentials, after Huo and Kim (Chem. Phys. Lett. 319, 576). Ionisation from those cores is left out.", "on_G₀W₀'s_levels": "The same sum, on ωB97X-D3(BJ)'s orbitals in that basis, with their binding energies from PySCF's G₀W₀ (density-fitted, by analytic continuation), and with no level moved. Each estimates a band of the photoelectron spectrum, without spin–orbit coupling, though beyond about 20 eV a real band often breaks up into satellites. Levels that DFT puts deeper than 40 eV only keep DFT's energies, and are marked so. A level's make-up is Löwdin's, in the free atoms' orbitals. Each spin has levels of its own, which only roughly stand for the ion's multiplets.", "dipole_and_polarisability": "ωB97M-V without its VV10 term, in PySCF, with all electrons in x2c-TZVPPall and diffuse functions. The polarisability is the electronic part alone, from the dipole in small static fields."}, "checks_against_measurements": ["On 13 measured peak cross sections of main-group molecules (etchants, CO2 and halides of Si, Ga, Ge and Sn), BEB on Hartree–Fock's levels is off by a mean of 1.54 Å² (20.6%), and it misses the limits that were set beforehand (20% in values, 50% in their differences, and 85% of those with the right sign). Its mean signed error is -9.8%, and its largest is 3.71 Å². Its differences between related molecules are 38% off, and 10 of the 11 that are clearly not zero have the right sign. On those 13, BEB on G₀W₀'s levels is off by 22.7%, and misses the limits too. On 7 more (alcohols, oxides of nitrogen and C2H2), which are too few to judge, the two are off by 12.5% and 20.6%, or 16.1% and 19.5% with a rough value for SiMe4.", "The rates, and the cross sections away from the peak, aren't checked.", "On 240 measured photoelectron bands up to 20 eV, of 50 small closed-shell molecules with no metal (matched in order), G₀W₀ is off by a mean of 0.24 eV (1.6%) and at most 1.0 eV, which passes the limit of 3% that was set beforehand. On 58 measured first bands of closed shells, many with heavy atoms, G₀W₀ is off by a mean of 0.15 eV (1.3%) and at most 0.5 eV, which passes the limit of 3% that was set beforehand. Radicals' aren't checked.", "On 16 measured polarisabilities (of hydrides, halides, three metallocenes and OsO4), ωB97M-V is off by a mean of 0.31 Å³ (3.6%), which passes the limit of 6% that was set beforehand, as do its trends. It had no case like this one, so this counts as unchecked."], "vertical_ionisation_energy_eV": {"ωB97M-V": 7.41, "PBE0-D3(BJ)": 7.42, "r²SCAN-D4": 7.52, "B2GP-PLYP-D3(BJ)": 7.4, "CCSD(T)": 7.46}, "Hartree–Fock_orbitals_[binding_eV,kinetic_eV,electrons]": [[8.0, 10.0, 1, "moved to the ionisation energy"], [9.9, 12.4, 4], [13.3, 14.3, 11], [13.5, 13.6, 1], [15.0, 10.0, 1], [16.1, 10.0, 1], [19.5, 8.6, 4], [20.5, 6.8, 2]], "BEB_cross_section_Å²": {"8 eV": 0.146, "10 eV": 0.67, "12 eV": 1.93, "15 eV": 4.46, "20 eV": 9.04, "30 eV": 14.8, "50 eV": 17.8, "70 eV": 17.5, "100 eV": 16.0, "200 eV": 11.5, "500 eV": 6.28, "1000 eV": 3.69}, "its_peak": {"eV": 56, "Å²": 17.8}, "BEB_rate_coefficient_for_Maxwellian_electrons_m³_per_s": {"kT = 2 eV": {"value": 1.1e-15, "with_the_methods'_highest_and_lowest_ionisation_energies": [1e-15, 1.1e-15]}, "kT = 3 eV": {"value": 6.6e-15, "with_the_methods'_highest_and_lowest_ionisation_energies": [6.5e-15, 6.6e-15]}, "kT = 5 eV": {"value": 3.5e-14, "with_the_methods'_highest_and_lowest_ionisation_energies": [3.5e-14, 3.5e-14]}, "kT = 10 eV": {"value": 1.5e-13, "with_the_methods'_highest_and_lowest_ionisation_energies": [1.5e-13, 1.5e-13]}}, "on_G₀W₀'s_levels": {"G₀W₀_levels_[binding_eV,kinetic_eV,electrons,make-up]": [[7.6, 10.5, 1, "74% Sn 5p"], [9.6, 12.5, 2, "49% Si 3p, 31% Sn 5p"], [9.8, 12.6, 2, "48% Si 3p, 31% Sn 5p"], [12.6, 14.2, 11, "57% H 1s, 39% Si 3p"], [12.8, 13.5, 1, "53% H 1s, 40% Si 3p"], [14.1, 10.1, 1, "37% Sn 5s, 37% Si 3p"], [14.7, 10.1, 1, "36% Sn 5s, 32% Si 3p"], [17.8, 8.6, 4, "50% Si 3s, 40% H 1s"], [18.4, 6.5, 2, "46% Si 3s, 27% H 1s"]], "BEB_cross_section_Å²": {"8 eV": 0.0837, "10 eV": 0.684, "12 eV": 1.99, "15 eV": 5.18, "20 eV": 10.4, "30 eV": 16.4, "50 eV": 19.4, "70 eV": 19.0, "100 eV": 17.2, "200 eV": 12.3, "500 eV": 6.68, "1000 eV": 3.91}, "its_peak": {"eV": 54, "Å²": 19.4}, "BEB_rate_coefficient_for_Maxwellian_electrons_m³_per_s": {"kT = 2 eV": 1.1e-15, "kT = 3 eV": 7.3e-15, "kT = 5 eV": 3.9e-14, "kT = 10 eV": 1.7e-13}, "agreement": "Its first level, at 7.63 eV, is 3% above ωB97M-V's vertical ionisation energy without its spin–orbit shift. Its peak is 9% above that on Hartree–Fock's levels, and its rate at kT = 3 eV is 10% above theirs."}, "in_ωB97M-V": {"dipole_moment_D": 0.14, "mean_polarisability_Å³": 21.6}, "atoms_in_ωB97X-D3(BJ)_Å": "Sn 0.000 0.000 0.000; Si -1.174 -1.127 -1.935; H -0.749 -2.549 -2.024; H -0.858 -0.461 -3.229; H -2.646 -1.079 -1.731; Si -0.792 2.369 0.389; H -0.453 3.254 -0.760; H -0.150 2.922 1.611; H -2.267 2.385 0.573; Si 2.518 -0.192 -0.126; H 3.062 0.535 -1.306; H 2.910 -1.622 -0.235; H 3.131 0.381 1.101", "run_times": ["ωB97X-D3(BJ) relaxations of a neutral species, with its vibrations, and its single points in four functionals and with spin–orbit coupling, and its ions at that structure, its Hartree–Fock orbitals and its dipole in small fields, in PySCF (13 atoms): 565 s on 8 vCPUs (AMD EPYC).", "ωB97X-D3(BJ) single points of a neutral and its cation, with the neutral's Hartree–Fock orbitals and G0W0 levels, in PySCF (13 atoms): 84 s on 4 vCPUs (Intel Xeon)."]}